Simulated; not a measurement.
{"formula": "Pb2In(PO4)(P2O7)", "space_group": "P2_1/c", "property": "relaxed structure and formation energy", "method": {"name": "r²SCAN", "program": "dft", "known_error": "On oxides and halides in our tests, it missed measured formation enthalpies by 0.07 eV per atom and volumes by 1% on average. Its competing phases and elements may have used any of our builds. Put on one zero, their energies agreed within 0.13 meV per atom in nine of ten, but about one magnetic run in fifty ended in another state."}, "notes": ["A learned potential took the relaxation's first steps, and DFT finished it. No distortion of lower symmetry was looked for, except any that an order of spins or orbitals brings, so the crystal may be unstable against one.", "The values with spin–orbit coupling rest on a further run, with no atom moved. All the others leave it out. In our tests on four compounds of Pb, formation energies lay 0.12 eV per atom below measured enthalpies on average without the coupling, and 0.03 below with it.", "The hull is built from a list of measured and predicted phases of these elements, in the same method. Most of those were relaxed by a learned potential and then loosely by DFT, which in a few left the potential's cell as it was.", "Without spin–orbit coupling, which lowers free atoms of Tl, Pb, Bi and Po, the cohesive energy is too high.", "A label such as Pb1 counts that element's sites, in the structure's order.", "Our list of phases has no other structure of this formula, so none was compared.", "The gap in r²SCAN is typically 20 to 30% too narrow, by our tests.", "With spin–orbit coupling a gap in r²SCAN is usually too narrow, so it needn't be nearer the real one than the gap without."], "caution": "Some of these results are doubtful; see the notes after them.", "values": {"formation_energy_eV_per_atom": -2.194, "energy_above_hull_meV_per_atom": 0, "cohesive_energy_eV_per_atom": 5.1, "band_gap_eV": 4.84, "gap_is_direct": false, "least_direct_gap_eV": 4.91, "density_g_per_cm3": 5.71, "volume_Å3_per_atom": 13.64, "magnetic_order": "none", "formation_energy_with_spin_orbit_eV_per_atom": -2.151, "band_gap_with_spin_orbit_eV": 4.46, "least_direct_gap_with_spin_orbit_eV": 4.48, "dimensions_of_bonding": 3, "is_polar": false, "nearest_neighbours_Å": {"P–O": 1.5, "In–O": 2.11, "Pb–O": 2.38}, "neighbours": {"Pb1": "8 O at 2.48 to 2.96 Å [1 more O at 3.19 Å]", "Pb2": "6 O at 2.38 to 2.79 Å [2 more O at 3.16 Å]", "In": "6 O at 2.11 to 2.23 Å [InO₆ octahedron, angles 81 to 99°]", "P1, P2 and P3": "4 O at 1.50 to 1.63 Å", "O1 and O4": "1 P at 1.51 to 1.52 Å and 2 Pb at 2.48 to 2.60 Å", "O2, O7 and O11": "1 P at 1.53 to 1.54 Å, 1 In at 2.11 to 2.23 Å (P–O–In 126 to 129°) and 1 Pb at 2.77 to 2.86 Å", "O3": "1 P at 1.50 Å and 1 Pb at 2.38 Å (P–O–Pb 123°)", "O5": "2 P at 1.62 and 1.63 Å (130° apart)", "O6": "1 P at 1.54 Å and 3 Pb (1 at 2.54, 1 at 2.68 and 1 at 2.80 Å)", "O8": "1 P at 1.52 Å and 1 In at 2.12 Å (P–O–In 133°)", "O9": "1 P at 1.56 Å, 1 In at 2.12 Å (P–O–In 133°) and 2 Pb at 2.66 and 2.96 Å", "O10": "1 P at 1.54 Å, 1 In at 2.12 Å (P–O–In 135°) and 1 Pb at 2.53 Å"}, "shortest_distances_of_other_pairs_Å": {"Pb–P": 3.21, "Pb–Pb": 3.88, "Pb–In": 3.9}, "lowest_mixture_of_other_formulas": [{"formula": "Pb2In4(PO4)4(P2O7)", "space_group": "P1", "share_of_atoms": 0.515, "formation_energy_eV_per_atom": -2.221, "structure_is_from": "the Materials Project"}, {"formula": "Pb2P2O7", "space_group": "P-1", "share_of_atoms": 0.485, "formation_energy_eV_per_atom": -2.141, "structure_is_from": "the Materials Project"}], "energy_above_that_mixture_meV_per_atom": -12}, "structure": {"cell": {"a": 6.635, "b": 7.07, "c": 20.062, "beta": 99.7}, "sites": [["Pb", "4e", 0.1665, 0.0272, 0.268], ["Pb", "4e", 0.1719, 0.1226, 0.5755], ["In", "4e", 0.4479, 0.6299, 0.6213], ["P", "4e", 0.0675, 0.1399, 0.9096], ["P", "4e", 0.3154, 0.6957, 0.4543], ["P", "4e", 0.3191, 0.5317, 0.2262], ["O", "4e", 0.0196, 0.1897, 0.4494], ["O", "4e", 0.1282, 0.5411, 0.6261], ["O", "4e", 0.1742, 0.6689, 0.9114], ["O", "4e", 0.1827, 0.6801, 0.251], ["O", "4e", 0.1846, 0.5063, 0.4649], ["O", "4e", 0.1883, 0.1439, 0.7028], ["O", "4e", 0.2166, 0.1792, 0.8608], ["O", "4e", 0.3934, 0.7337, 0.0257], ["O", "4e", 0.4093, 0.5993, 0.163], ["O", "4e", 0.4931, 0.5164, 0.7203], ["O", "4e", 0.4942, 0.6354, 0.42]], "relaxed_in": "r²SCAN", "before_relaxation": {"source": "a calculated one from the Materials Project", "space_group": "P2_1/c", "cell": {"a": 6.703, "b": 7.167, "c": 20.306, "beta": 99.57}, "sites": [["Pb", "4e", 0.1676, 0.0205, 0.2705], ["Pb", "4e", 0.1721, 0.1251, 0.5754], ["In", "4e", 0.4491, 0.6305, 0.6213], ["P", "4e", 0.0669, 0.1385, 0.9098], ["P", "4e", 0.3165, 0.6958, 0.4542], ["P", "4e", 0.3189, 0.5309, 0.2259], ["O", "4e", 0.0204, 0.1917, 0.4497], ["O", "4e", 0.1288, 0.54, 0.6252], ["O", "4e", 0.1768, 0.668, 0.9118], ["O", "4e", 0.1826, 0.678, 0.2512], ["O", "4e", 0.1848, 0.5077, 0.4648], ["O", "4e", 0.1872, 0.1427, 0.7018], ["O", "4e", 0.2148, 0.1771, 0.8608], ["O", "4e", 0.3958, 0.7339, 0.0252], ["O", "4e", 0.4108, 0.5983, 0.163], ["O", "4e", 0.4935, 0.5186, 0.7211], ["O", "4e", 0.4946, 0.636, 0.4195]]}}, "notes_on_the_results": {"notes": ["Through its 8 O, Pb1 shares edges with 2 Pb, 2 In and 2 P, and corners with 3 Pb and 4 P. Through its 6 O, Pb2 shares edges with 1 Pb and 1 P, and corners with 3 Pb (Pb–O–Pb 107 to 128°), 2 In and 4 P. Through its 6 O, In shares edges with 2 Pb, and corners with 2 Pb and 6 P. Through its 4 O, P1 shares corners with 4 Pb, 2 In and 1 P (P–O–P 130°). Through its 4 O, P2 shares corners with 2 Pb, 2 In and 1 P (P–O–P 130°). Through its 4 O, P3 shares edges with 3 Pb, and corners with 2 Pb and 2 In.", "The formation energy is relative to fcc Pb, tetragonal In, black P (measured enthalpies usually start from red P or else from white P, which lies higher) and O₂ molecules.", "The relaxed crystal is itself among the listed phases, one from the Materials Project, and the Materials Project or the COD lists a sample in its space group.", "No moments survive from a start with parallel spins.", "The band gap is indirect, from the zone-boundary point k = (0.5, 0, 0) to the zone-boundary point k = (0, 0.5, 0). The least direct gap lies at the zone-boundary point k = (0.5, 0, 0). Here k is in the reciprocal axes of the conventional cell.", "Its band edges weren't searched for again with spin–orbit coupling, so its gap with that may be too wide."]}, "run_times": {"relaxation_and_ground_state": ["The learned potential PET-MAD, first guess at the structure, which DFT may not use (68 atoms): 21 s on 4 vCPUs (AMD EPYC).", "r²SCAN single point, 3 runs (68 atoms): from 8 s (9 k-points) to 30 s (48 k-points) on 16 vCPUs (AMD EPYC), summing to 57 s.", "r²SCAN relaxation (68 atoms, 12 k-points, 6 steps): 23 s on 16 vCPUs (AMD EPYC).", "r²SCAN single point with band energies, 3 runs (68 atoms, 12 k-points): from 33 s (bands at 27 k-points) to 42 s (bands at 51 k-points) on 16 vCPUs (AMD EPYC), summing to 1.9 min.", "r²SCAN+SOC single point with band energies (68 atoms, 9 k-points, bands at 14 k-points): 74 s on 16 vCPUs (AMD EPYC).", "Together these used 72 vCPU-minutes."]}}